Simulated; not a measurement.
{"formula": "Bi6SiTe10", "space_group": "R-3m", "property": "electronic permittivity and Born charges", "method": {"name": "HSE06 perturbation theory, with the ions held, on the structure from r²SCAN+rVV10", "program": "dft", "known_error": "In our tests of HSE06 on 19 crystals without moments, the electronic permittivity was typically 2% from the measured one, and at worst 35% too low."}, "notes": ["The remaining notes are on the crystal's structure and ground state.", "Without spin–orbit coupling, the gap in r²SCAN+rVV10 of a compound of Pb, Bi or Po can be far wider than the real one, as it is in PbTe and Bi₂Te₃.", "With spin–orbit coupling a gap in r²SCAN+rVV10 is usually too narrow, so it needn't be nearer the real one than the gap without."], "caution": "Some of these results are doubtful; see the notes after them.", "values": {"electronic_permittivity": null, "refractive_index": null, "principal_refractive_indices": null, "birefringence": null, "reflectance_below_the_gap": null, "electronic_polarisability_Å3_per_formula_unit": null, "electronic_permittivity_tensor": null, "born_charges_e": null}, "structure": {"cell": {"a": 4.353, "c": 104.715}, "sites": [["Bi", "6c", 0, 0, 0.2368], ["Bi", "6c", 0, 0, 0.2984], ["Bi", "6c", 0, 0, 0.4692], ["Si", "3a", 0, 0, 0], ["Te", "6c", 0, 0, 0.0515], ["Te", "6c", 0, 0, 0.1162], ["Te", "6c", 0, 0, 0.181], ["Te", "6c", 0, 0, 0.3482], ["Te", "6c", 0, 0, 0.4133]], "relaxed_in": "r²SCAN+rVV10", "starting_structure": "a guess, made by putting other elements into another crystal's structure, and relaxing or resizing it with learned potentials"}, "ground_state": {"method": "r²SCAN+rVV10", "program": "dft", "energy_above_hull_meV_per_atom": 53, "magnetic_order": "none"}, "notes_on_the_results": {"notes": ["Those differ slightly, which adds to the error of any difference between the runs, and can by itself fail a check.", "The numbers that follow are only as calculated, and are too unsure to count as results. The response to a field didn't converge with the k-points of our usual mesh, and no finer one was run.", "Electronic permittivity ε∞, with the ions held: 24.86 in the plane of a and b and 17.59 along c, with a mean of 22.44. Well below the gap and above the vibrations, the mean gives a refractive index of 4.737, and the birefringence is 0.792, with the lower index for a field along c.", "Born charges in e, as means over directions, with their range over an element's sites: Bi +6.21 to +6.66, Si +6.93, Te −6.32 to −3.37.", "Where the gap without exact exchange is narrow or closed, as it is here, HSE06's electronic permittivity can be far off.", "Spin–orbit coupling closes the gap in r²SCAN+rVV10, so these values, which leave it out, may be far off.", "The structure's stability wasn't tested in HSE06. In r²SCAN+rVV10 a vibration at Γ is imaginary, at 29i cm⁻¹.", "The remaining notes are on the crystal's structure and ground state.", "Spin–orbit coupling takes the ground state's density of states at the Fermi level from 0.00 to 0.02 per eV per atom."]}, "run_times": {"this_property": ["HSE06 single point (17 atoms, 25 k-points): 27 s on 16 vCPUs (AMD EPYC).", "HSE06 DFPT permittivity and Born charges with their ground state (17 atoms, 25 k-points): 33 min on 32 vCPUs (Intel Xeon).", "r²SCAN DFPT permittivity and Born charges with their ground state (17 atoms, 25 k-points): 3.0 min on 16 vCPUs (AMD EPYC).", "r²SCAN DFPT permittivity and Born charges with their ground state (17 atoms, 100 k-points, 675-point k-mesh for the density and further k-points of its own for the field's response): 6.1 min on 16 vCPUs (AMD EPYC).", "Together these used 20 vCPU-hours."]}}